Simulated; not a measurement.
{"formula": "BiI3", "space_group": "P-31m", "property": "point defect", "of": {"defect": "Zr on Bi's site"}, "method": {"name": "HSE06 supercell at one k-point, with the atoms held where r²SCAN+rVV10 left them after a search in PBEsol, and corrected for its size", "program": "VASP 6.6.1, with our DFT code for the band gap and the permittivities, and pydefect 0.10.1 for the correction"}, "notes": ["Charges from +1 to −3 were calculated, in a supercell of 48 atoms whose images lie 13.0 Å apart. There, at one mean-value k-point, away from Γ, VASP relaxed 21 defect structures with PBEsol, and then, with r²SCAN+rVV10, the best at each charge that the defect held. A relaxation stops, often at its first step in the second functional, once it is predicted to gain under 4 meV more in the first or 8 meV in the second, and that gain is counted. One that runs out of steps may have up to 50 meV left. The size correction (after Kumagai and Oba) uses a static permittivity of 6.0 to 17.3 by axis.", "Each charge's spin was chosen at a k-point that splits degenerate levels, and in PBEsol unless another came close there, so a higher one may be the true one. Only the nearest neighbours are listed, so longer bonds may be left out.", "The remaining notes are on the crystal's structure and ground state.", "Without spin–orbit coupling, the gap in r²SCAN+rVV10 of a compound of Pb, Bi or Po can be far wider than the real one, as it is in PbTe and Bi₂Te₃.", "With spin–orbit coupling a gap in r²SCAN+rVV10 is usually too narrow, so it needn't be nearer the real one than the gap without."], "caution": "Some of these results are doubtful; see the notes after them.", "structure": {"cell": {"a": 7.532, "c": 7.001}, "sites": [["Bi", "2c", "1/3", "2/3", 0], ["I", "6k", 0.3336, 0, 0.2572]], "relaxed_in": "r²SCAN+rVV10", "starting_structure": "a calculated one from the Materials Project"}, "values": {"host_band_gap_eV": 2.88, "stable_charges": [1, 0, -1, -3], "transition_levels": [{"charges": "+1/0", "above_valence_band_eV": 2.05, "below_conduction_band_eV": 0.83}, {"charges": "0/-1", "above_valence_band_eV": 2.57, "below_conduction_band_eV": 0.31}, {"charges": "-1/-3", "above_valence_band_eV": 2.68, "below_conduction_band_eV": 0.2}]}, "ground_state": {"method": "r²SCAN+rVV10", "program": "our DFT code", "energy_above_hull_meV_per_atom": 0, "magnetic_order": "none"}, "notes_on_the_results": {"notes": ["VASP then ran HSE06 on six of the defect's structures and on the perfect cell, with the atoms held. Those are the states that were stable in r²SCAN or might become so, with any other spin that lay lowest in PBEsol but that neither of the two could hold, and the hybrid hasn't tested any other charge. The valence-band top is the perfect cell's highest level, moved by r²SCAN's step from its k-point to the true top, and the gap of 2.9 eV is HSE06's by our DFT code. These values leave out spin–orbit coupling, which narrows the ground state's gap by 1.29 eV.", "As the Fermi level rises through the gap, the defect's charge goes from +1 to 0, then −1, then −3. (+1/0) lies 2.05 eV above the valence-band top and 0.83 eV below the conduction-band bottom. (0/−1) lies 2.57 eV above the valence-band top and 0.31 eV below the conduction-band bottom. (−1/−3) lies 2.68 eV above the valence-band top and 0.20 eV below the conduction-band bottom. It takes more than one electron at once (negative U), and there the charge −2 lies 0.15 eV higher.", "Counting from the valence-band top, the study from r²SCAN+rVV10's energies, in the same gap, has (+1/0) at 1.92 eV; (0/−1) unsettled at 2.64 eV; (−1/−3) at 2.66 eV. That study's energy at a charge of 0 isn't plain r²SCAN's, whose self-interaction tends to spread a carrier. The trapped electron's energy is taken from its orbital, as calculated in the same structure without that carrier.", "At a charge of +1, it has 6 I at 2.89 Å, where Bi had 6 I at 3.09 Å. At a charge of 0, with one unpaired electron and 84% of the atoms' spin on one Zr, it has 6 I at 2.89 to 2.96 Å, where Bi had 6 I at 3.09 Å. At a charge of −1, it has 6 I at 2.91 to 3.08 Å and 1 Bi at 3.10 Å, where Bi had 6 I at 3.09 Å, and lies 0.5 Å off the site, and one Bi atom has moved 0.8 Å towards the defect's site. At a charge of −3, with two unpaired electrons and 66% of the atoms' spin on one Bi and one Zr, it has 1 Bi at 2.90 Å and 6 I at 2.95 to 3.11 Å, where Bi had 6 I at 3.09 Å, and lies 0.5 Å off the site, and one Bi atom has moved 1.0 Å towards the defect's site.", "With self-interaction taken out, the study in r²SCAN traps an electron 0.96 eV from the conduction-band bottom, at a charge of 0. Methods can differ by half an eV or more on such a carrier, even on one structure.", "Where Zr has a partly filled d or f shell, its levels are less sure, since its structures and spins come from semilocal functionals, and a hybrid too can misplace such a shell. That near the conduction-band bottom, and at so high a charge, (−1/−3) may not lie in the gap at all, given the error of the correction for the cell's size.", "In the study in r²SCAN, the last electron at a charge of −1 and −3 is bound hardly more deeply, if at all, than one that traps itself in the perfect crystal, which gains 0.20 eV with its self-interaction avoided. So it may belong or pass to the host, and those charges may not be stable. In such a compound of Bi, HSE06's gap may be too wide as well as too narrow, and the levels' depths err with it."], "on_the_method": {"known_error": "Twenty donors' levels were 0.13 eV from measured ones on average, but the eight deeper than 0.1 eV were 0.3 off and the worst 1.2."}}, "run_times": {"this_property": ["Our DFT code, r²SCAN single point, 2 runs (8 atoms): 8 s (36 k-points) and 12 s (150 k-points) on 4 vCPUs (AMD EPYC).", "Our DFT code, r²SCAN single point with band energies, 3 runs (8 atoms, 36 k-points): from 8 s (bands at 3 k-points) to 15 s (bands at 38 k-points) on 4 vCPUs (AMD EPYC), summing to 34 s.", "Our DFT code, HSE06 single point (8 atoms, 36 k-points): 43 s on 16 vCPUs (AMD EPYC).", "Our DFT code, r²SCAN single point with band energies (8 atoms, 4×4×4 k-mesh, bands at 4 k-points): 11 s on 4 vCPUs (AMD EPYC).", "Our DFT code, r²SCAN DFPT Γ-point phonons, permittivity and Born charges with their ground state (8 atoms, 4×4×4 k-mesh, further k-points of its own for the field's response): 37 s on 16 vCPUs (AMD EPYC).", "pydefect, finite-size charge corrections, 33 runs: 2 to 3 s each on 4 vCPUs, summing to 84 s.", "Its runs, timed or not, include those on the perfect crystal, and the semilocal search for the defect's structures."]}}